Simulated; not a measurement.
{"material": "Au₅Sn on c-BN(110)", "family": "contacts to nitride semiconductors", "design": {"semiconductor": "c-BN", "face": "(110)", "contact": "Au5Sn"}, "name": "Au₅Sn on c-BN(110)", "semiconductor": "c-BN", "semiconductor_face": "(110)", "contact": "Au5Sn", "contact_structure": "relaxed from COD 1510571", "contact_space_group": "R32", "spin": "none, so any magnetic order is left out", "terminating_element": null, "segregated_element": null, "method": "Periodic cells of alternating semiconductor and contact, each with two interfaces and its own orientation of the contact, which takes the strain. The learned potential PET-MAD chose each cell's endings and arrangement. Our DFT code then relaxed all but the semiconductor's middle in r²SCAN (PAW, 480 eV). A barrier joins r²SCAN's Fermi level to the bulk's HSE06 band edges through the electrostatic potential in that middle, with spin–orbit coupling in the valence edge. It and the interface energy are means of the cell's two interfaces. The interface energy is against the bulk semiconductor and the strained contact, whose strain energy is the learned potential's, at the chemical potentials given, which are in the middle of any range that is left free, and against the pure element for any added atoms. That with no reservoir has each cell at the potentials that favour it least, of those that the two crystals allow. A relaxation has settled once its forces are under 0.12 eV/Å and the next step promises under 0.03 eV, or once they are under 0.35 eV/Å and two steps have gained under 0.03 eV.", "check_against_measurements": {"summary": "This method failed its comparison with measurements on such contacts. Against published electron barriers of 13 contacts on GaN and AlN, it was 1.16 eV off (root mean square), though studies of n-type and p-type layers differ by more than that among themselves. Within one study, the difference between two contacts was 1.00 eV off, which is worse than the 0.42 eV of predicting none. AlGaN₂, BN, most compounds and interface energies are unchecked. That comparison came before the search was made to favour stoichiometric faces, and a rerun of most of its cases was still worse than predicting none. The calculated gaps of GaN and AlN are 3.15 and 5.61 eV, against a measured 3.43 (Liu et al., MRS Proceedings) and 6.02 (Physical Review B 82, 075208, 2010). So these values are this method's, and aren't known to be a real contact's.", "properties": {}}, "notes": ["every interface is clean and at 0 K; the search lets the outer 3 to 4 Å of each crystal mix, which for a reactive metal can take up most or all of the contact, as that may be only 11 Å thick", "the search is short and can miss the lowest arrangement, and the barriers have no image lowering or band bending", "the k-mesh is shifted to leave out the zone's centre, so states at a band's very edge aren't sampled; a negative barrier means that the Fermi level lies in the band, and its size is rough", "VASP supplied the band edges' small steps from the k-mesh to the true extrema, and the spin–orbit shift", "in choosing the cells, any more or less N than a stoichiometric face has was priced at whichever end of the semiconductor's range of chemical potentials favours it least"], "caution": "Some of these results are doubtful; see the notes after them.", "electron_barrier_eV": 2.36, "hole_barrier_eV": 3.43, "hse06_band_gap_eV": 5.78, "interface_energy_J_per_m2": 3.22, "interface_energy_with_no_reservoir_J_per_m2": 3.27, "values_are": "means over the cells", "cells_without_a_result": 0, "barrier_standard_error_eV": 0.3, "barrier_standard_error_is": "from these cells' scatter", "chemical_potentials_against_the_elements_eV": {"B": -1.32, "N": -1.32, "Au": -0.02, "Sn": -0.09}, "cells": [{"contact_face": "(01-12)", "contact_strains_percent": [-0.3, -4.6], "area_angstrom2": 55.4, "formula": "Au30B90N90Sn11", "electron_barrier_eV": 2.66, "hole_barrier_eV": 3.13, "interface_energy_J_per_m2": 3.13, "rough_electron_barriers_at_the_semiconductors_upper_and_lower_faces_from_the_field_in_its_middle_eV": [2.74, 2.57], "k_mesh": [6, 4, 1], "largest_force_eV_per_angstrom": 0.237, "relaxation_settled": true, "thickest_mixed_layer_angstrom": 0.0, "contact_atoms": 41, "contact_atoms_over_3.6_angstrom_from_the_semiconductors": 30, "structure_from_the_learned_potential": {"lattice_angstrom": [[5.11, 0.0, 0.0], [0.0, 10.84, 0.0], [-1.413, -0.429, 35.831]], "species": ["Au", "Au", "Au", "Au", "Sn", "Au", "Au", "Au", "Au", "Au", "Au", "Sn", "Sn", "Sn", "N", "N", "N", "N", "N", "B", "N", "B", "B", "B", "B", "B", "N", "B", "N", "N", "B", "N", "N", "B", "B", "B", "B", "N", "N", "N", "N", "N", "N", "B", "N", "B", "B", "B", "B", "B", "B", "B", "N", "N", "B", "N", "B", "B", "B", "N", "N", "N", "B", "N", "N", "B", "B", "N", "N", "N", "N", "B", "B", "B", "N", "N", "N", "N", "N", "N", "B", "B", "B", "B", "B", "B", "N", "N", "N", "N", "N", "N", "B", "B", "B", "B", "B", "B", "N", "N", "N", "N", "N", "N", "B", "B", "B", "B", "B", "B", "N", "N", "N", "N", "N", "N", "B", "B", "B", "B", "B", "B", "N", "N", "N", "N", "N", "N", "B", "B", "B", "B", "B", "B", "N", "N", "N", "N", "N", "N", "B", "B", "B", "B", "B", "B", "B", "N", "B", "N", "B", "N", "B", "N", "N", "N", "B", "B", "B", "B", "B", "B", "B", "B", "N", "N", "N", "N", "N", "N", "N", "B", "N", "B", "B", "B", "N", "N", "N", "N", "B", "B", "B", "B", "B", "B", "B", "B", "N", "N", "N", "N", "N", "N", "Sn", "Sn", "Sn", "Au", "Au", "Au", "Au", "Au", "Au", "Au", "Au", "Sn", "Sn", "Au", "Au", "Au", "Au", "Au", "Au", "Au", "Au", "Au", "Au", "Sn", "Sn", "Au", "Au"], "cartesian_positions_angstrom": [[2.666, 1.205, -15.733], [2.81, 6.783, -15.665], [1.611, 9.403, -15.487], [2.115, 4.003, -15.312], [-0.183, 0.586, -14.179], [0.404, 5.981, -14.171], [4.007, 8.836, -14.085], [4.407, 3.358, -13.476], [1.927, 2.068, -13.145], [3.0, 5.696, -13.013], [1.341, 8.146, -12.767], [2.422, 10.479, -11.978], [1.202, 4.068, -11.53], [4.059, 7.528, -11.381], [0.008, 2.616, -9.595], [2.54, 2.618, -9.585], [2.555, 9.878, -9.589], [0.013, 9.888, -9.561], [5.074, 6.254, -9.566], [1.27, 5.475, -9.544], [2.562, 6.252, -9.554], [3.857, 9.09, -9.508], [1.266, 9.209, -9.357], [3.829, 1.97, -9.356], [1.274, 1.943, -9.322], [3.812, 5.574, -9.307], [1.273, 8.091, -8.346], [5.102, -0.028, -8.327], [3.83, 0.867, -8.34], [1.272, 4.476, -8.328], [2.56, -0.016, -8.323], [1.274, 0.857, -8.318], [3.827, 4.459, -8.327], [0.006, 3.598, -8.305], [5.099, 7.213, -8.312], [2.541, 3.594, -8.304], [2.554, 7.21, -8.318], [3.829, 8.097, -8.31], [2.553, 9.925, -7.032], [-0.001, 9.922, -7.023], [-0.004, 6.308, -7.027], [5.11, 2.693, -7.023], [2.554, 6.306, -7.024], [1.274, 5.406, -7.014], [2.55, 2.692, -7.021], [3.831, 9.019, -7.015], [1.276, 9.028, -6.999], [3.832, 1.801, -6.994], [1.277, 1.793, -6.98], [3.831, 5.414, -6.979], [2.556, -0.007, -5.739], [0.003, -0.008, -5.742], [1.281, 8.12, -5.756], [3.834, 0.896, -5.752], [0.002, 3.608, -5.734], [1.276, 4.507, -5.75], [-0.001, 7.222, -5.74], [2.555, 3.61, -5.735], [2.56, 7.22, -5.74], [3.834, 4.509, -5.744], [1.278, 0.891, -5.746], [3.833, 8.124, -5.753], [1.28, 5.419, -4.464], [5.112, 9.938, -4.472], [0.003, 2.704, -4.47], [3.834, 1.802, -4.458], [1.283, 9.033, -4.467], [2.561, 9.936, -4.471], [2.556, 6.325, -4.469], [2.554, 2.705, -4.469], [0.001, 6.325, -4.469], [1.28, 1.798, -4.459], [3.834, 5.421, -4.458], [3.837, 9.028, -4.465], [3.832, 4.517, -3.194], [3.832, 8.13, -3.194], [3.832, 0.903, -3.194], [1.278, 4.517, -3.194], [1.278, 8.13, -3.194], [1.278, 0.903, -3.194], [0.0, 7.227, -3.194], [0.0, 0.0, -3.194], [0.0, 3.613, -3.194], [2.555, 7.227, -3.194], [2.555, 0.0, -3.194], [2.555, 3.613, -3.194], [0.0, 6.323, -1.916], [0.0, 9.936, -1.916], [0.0, 2.71, -1.916], [2.555, 6.323, -1.916], [2.555, 9.936, -1.916], [2.555, 2.71, -1.916], [1.278, 9.033, -1.916], [1.278, 1.807, -1.916], [1.278, 5.42, -1.916], [3.832, 9.033, -1.916], [3.832, 1.807, -1.916], [3.832, 5.42, -1.916], [1.278, 8.13, -0.639], [1.278, 0.903, -0.639], [1.278, 4.517, -0.639], [3.832, 8.13, -0.639], [3.832, 0.903, -0.639], [3.832, 4.517, -0.639], [2.555, 0.0, -0.639], [2.555, 3.613, -0.639], [2.555, 7.227, -0.639], [5.11, 0.0, -0.639], [5.11, 3.613, -0.639], [5.11, 7.227, -0.639], [2.555, 9.936, 0.639], [2.555, 2.71, 0.639], [2.555, 6.323, 0.639], [0.0, 9.936, 0.639], [0.0, 2.71, 0.639], [0.0, 6.323, 0.639], [3.832, 1.807, 0.639], [3.832, 5.42, 0.639], [3.832, 9.033, 0.639], [1.278, 1.807, 0.639], [1.278, 5.42, 0.639], [1.278, 9.033, 0.639], [3.832, 0.903, 1.916], [3.832, 4.517, 1.916], [3.832, 8.13, 1.916], [1.278, 0.903, 1.916], [1.278, 4.517, 1.916], [1.278, 8.13, 1.916], [0.0, 3.613, 1.916], [0.0, 7.227, 1.916], [0.0, 0.0, 1.916], [2.555, 3.613, 1.916], [2.555, 7.227, 1.916], [2.555, 0.0, 1.916], [0.0, 2.71, 3.194], [0.0, 6.323, 3.194], [0.0, 9.936, 3.194], [2.555, 2.71, 3.194], [2.555, 6.323, 3.194], [2.555, 9.936, 3.194], [1.278, 5.42, 3.194], [1.278, 9.033, 3.194], [1.278, 1.807, 3.194], [3.832, 5.42, 3.194], [3.832, 9.033, 3.194], [3.832, 1.807, 3.194], [2.553, 7.218, 4.461], [1.277, 0.9, 4.475], [0.003, 7.217, 4.46], [1.276, 4.508, 4.472], [2.555, 3.607, 4.466], [1.276, 8.127, 4.47], [2.554, 0.001, 4.46], [3.831, 4.509, 4.471], [3.829, 0.901, 4.471], [3.833, 8.123, 4.474], [5.11, 0.003, 4.46], [0.0, 3.607, 4.463], [1.274, 9.036, 5.71], [1.28, 5.414, 5.715], [3.829, 9.034, 5.72], [3.831, 5.418, 5.716], [3.831, 1.81, 5.721], [1.274, 1.805, 5.741], [2.553, 6.314, 5.743], [0.002, 6.309, 5.74], [2.551, 2.703, 5.753], [2.553, 9.93, 5.742], [-0.006, 9.934, 5.748], [-0.004, 2.7, 5.743], [1.272, 8.09, 7.044], [2.551, 7.205, 7.043], [1.267, 4.488, 7.052], [2.542, 0.003, 7.034], [2.547, 3.609, 7.06], [-0.005, 7.204, 7.036], [3.83, 4.497, 7.047], [3.829, 8.091, 7.059], [1.273, 0.877, 7.05], [3.823, 0.875, 7.068], [0.0, 0.008, 7.043], [-0.004, 3.597, 7.058], [1.269, 5.588, 8.061], [1.272, 9.178, 8.053], [3.832, 2.01, 8.077], [3.821, 5.593, 8.061], [3.835, 9.198, 8.076], [1.268, 1.894, 8.249], [2.556, 2.668, 8.289], [2.543, 6.241, 8.294], [2.544, 9.848, 8.288], [-0.012, 2.661, 8.283], [-0.008, 6.245, 8.3], [0.009, 9.856, 8.303], [1.369, 0.497, 10.26], [2.99, 3.791, 10.949], [0.202, 7.492, 10.994], [3.781, 1.157, 11.593], [2.897, 9.284, 11.474], [2.706, 6.42, 11.845], [0.237, 4.923, 12.083], [1.244, 2.278, 12.566], [0.415, 10.024, 12.516], [3.914, 3.005, 13.777], [3.911, 8.094, 13.783], [0.518, 6.08, 14.693], [0.556, 0.717, 14.95], [1.43, 8.846, 14.923], [1.553, 3.54, 15.151], [3.932, 9.508, 16.229], [4.108, 4.145, 16.355], [3.136, 1.355, 16.113], [2.989, 6.691, 16.067], [0.585, 2.1, 17.594], [0.483, 7.473, 17.45], [1.372, 10.187, 17.599], [1.534, 4.763, 17.758], [3.034, 8.17, 18.808], [3.198, 2.852, 19.234], [3.883, 0.144, 18.764], [4.064, 5.519, 18.858]]}, "structure_relaxed_in_r2scan": {"lattice_angstrom": [[5.11, 0.0, 0.0], [0.0, 10.84, 0.0], [-1.149, -0.886, 36.003]], "species": ["Au", "Au", "Au", "Au", "Sn", "Au", "Au", "Au", "Au", "Au", "Au", "Sn", "Sn", "Sn", "N", "N", "N", "N", "N", "B", "N", "B", "B", "B", "B", "B", "N", "B", "N", "N", "B", "N", "N", "B", "B", "B", "B", "N", "N", "N", "N", "N", "N", "B", "N", "B", "B", "B", "B", "B", "B", "B", "N", "N", "B", "N", "B", "B", "B", "N", "N", "N", "B", "N", "N", "B", "B", "N", "N", "N", "N", "B", "B", "B", "N", "N", "N", "N", "N", "N", "B", "B", "B", "B", "B", "B", "N", "N", "N", "N", "N", "N", "B", "B", "B", "B", "B", "B", "N", "N", "N", "N", "N", "N", "B", "B", "B", "B", "B", "B", "N", "N", "N", "N", "N", "N", "B", "B", "B", "B", "B", "B", "N", "N", "N", "N", "N", "N", "B", "B", "B", "B", "B", "B", "N", "N", "N", "N", "N", "N", "B", "B", "B", "B", "B", "B", "B", "N", "B", "N", "B", "N", "B", "N", "N", "N", "B", "B", "B", "B", "B", "B", "B", "B", "N", "N", "N", "N", "N", "N", "N", "B", "N", "B", "B", "B", "N", "N", "N", "N", "B", "B", "B", "B", "B", "B", "B", "B", "N", "N", "N", "N", "N", "N", "Sn", "Sn", "Sn", "Au", "Au", "Au", "Au", "Au", "Au", "Au", "Au", "Sn", "Sn", "Au", "Au", "Au", "Au", "Au", "Au", "Au", "Au", "Au", "Au", "Sn", "Sn", "Au", "Au"], "cartesian_positions_angstrom": [[2.39, 1.304, -15.811], [2.661, 7.084, -15.558], [1.182, 9.546, -15.412], [2.621, 4.136, -15.425], [-0.496, 0.858, -14.257], [0.54, 5.594, -14.212], [3.754, 9.161, -13.91], [4.216, 3.304, -12.927], [1.73, 2.062, -13.193], [3.179, 5.856, -13.047], [1.3, 7.988, -12.876], [2.053, 10.432, -11.994], [1.453, 4.215, -11.632], [4.213, 7.641, -11.386], [-0.0, 2.642, -9.568], [2.546, 2.643, -9.565], [2.552, 9.894, -9.595], [0.023, 9.916, -9.563], [5.081, 6.285, -9.585], [1.288, 5.502, -9.578], [2.573, 6.291, -9.552], [3.86, 9.095, -9.561], [1.273, 9.226, -9.36], [3.832, 1.983, -9.357], [1.27, 1.969, -9.332], [3.816, 5.604, -9.339], [1.277, 8.118, -8.334], [5.109, -0.003, -8.346], [3.832, 0.888, -8.333], [1.273, 4.507, -8.328], [2.561, 0.001, -8.35], [1.279, 0.886, -8.312], [3.83, 4.499, -8.325], [0.009, 3.625, -8.335], [5.102, 7.235, -8.331], [2.54, 3.626, -8.331], [2.562, 7.235, -8.338], [3.834, 8.123, -8.305], [2.556, 9.941, -7.032], [-0.002, 9.94, -7.022], [0.003, 6.323, -7.024], [5.111, 2.712, -7.015], [2.553, 6.327, -7.016], [1.281, 5.422, -7.032], [2.555, 2.714, -7.016], [3.834, 9.03, -7.032], [1.275, 9.041, -7.006], [3.833, 1.814, -7.003], [1.279, 1.813, -6.997], [3.829, 5.432, -6.996], [2.554, -0.002, -5.75], [-0.002, -0.005, -5.751], [1.279, 8.131, -5.745], [3.832, 0.901, -5.752], [0.002, 3.613, -5.742], [1.278, 4.514, -5.75], [0.003, 7.227, -5.748], [2.554, 3.615, -5.743], [2.556, 7.226, -5.746], [3.834, 4.515, -5.743], [1.276, 0.902, -5.746], [3.835, 8.128, -5.747], [1.276, 5.422, -4.471], [5.108, 9.936, -4.471], [-0.0, 2.708, -4.467], [3.831, 1.805, -4.468], [1.276, 9.035, -4.466], [2.552, 9.936, -4.472], [2.556, 6.322, -4.468], [2.553, 2.709, -4.468], [-0.003, 6.323, -4.469], [1.277, 1.805, -4.465], [3.832, 5.42, -4.465], [3.83, 9.032, -4.471], [3.832, 4.517, -3.194], [3.832, 8.13, -3.194], [3.832, 0.903, -3.194], [1.278, 4.517, -3.194], [1.278, 8.13, -3.194], [1.278, 0.903, -3.194], [0.0, 7.227, -3.194], [0.0, 0.0, -3.194], [0.0, 3.613, -3.194], [2.555, 7.227, -3.194], [2.555, 0.0, -3.194], [2.555, 3.613, -3.194], [0.0, 6.323, -1.916], [0.0, 9.936, -1.916], [0.0, 2.71, -1.916], [2.555, 6.323, -1.916], [2.555, 9.936, -1.916], [2.555, 2.71, -1.916], [1.278, 9.033, -1.916], [1.278, 1.807, -1.916], [1.278, 5.42, -1.916], [3.832, 9.033, -1.916], [3.832, 1.807, -1.916], [3.832, 5.42, -1.916], [1.278, 8.13, -0.639], [1.278, 0.903, -0.639], [1.278, 4.517, -0.639], [3.832, 8.13, -0.639], [3.832, 0.903, -0.639], [3.832, 4.517, -0.639], [2.555, 0.0, -0.639], [2.555, 3.613, -0.639], [2.555, 7.227, -0.639], [5.11, 0.0, -0.639], [5.11, 3.613, -0.639], [5.11, 7.227, -0.639], [2.555, 9.936, 0.639], [2.555, 2.71, 0.639], [2.555, 6.323, 0.639], [0.0, 9.936, 0.639], [0.0, 2.71, 0.639], [0.0, 6.323, 0.639], [3.832, 1.807, 0.639], [3.832, 5.42, 0.639], [3.832, 9.033, 0.639], [1.278, 1.807, 0.639], [1.278, 5.42, 0.639], [1.278, 9.033, 0.639], [3.832, 0.903, 1.916], [3.832, 4.517, 1.916], [3.832, 8.13, 1.916], [1.278, 0.903, 1.916], [1.278, 4.517, 1.916], [1.278, 8.13, 1.916], [0.0, 3.613, 1.916], [0.0, 7.227, 1.916], [0.0, 0.0, 1.916], [2.555, 3.613, 1.916], [2.555, 7.227, 1.916], [2.555, 0.0, 1.916], [0.0, 2.71, 3.194], [0.0, 6.323, 3.194], [0.0, 9.936, 3.194], [2.555, 2.71, 3.194], [2.555, 6.323, 3.194], [2.555, 9.936, 3.194], [1.278, 5.42, 3.194], [1.278, 9.033, 3.194], [1.278, 1.807, 3.194], [3.832, 5.42, 3.194], [3.832, 9.033, 3.194], [3.832, 1.807, 3.194], [2.551, 7.227, 4.469], [1.275, 0.904, 4.474], [0.001, 7.227, 4.468], [1.274, 4.512, 4.47], [2.556, 3.609, 4.475], [1.275, 8.132, 4.469], [2.55, 0.004, 4.471], [3.833, 4.516, 4.469], [3.83, 0.902, 4.475], [3.832, 8.126, 4.469], [5.11, 0.004, 4.471], [-0.003, 3.606, 4.476], [1.274, 9.048, 5.72], [1.278, 5.426, 5.726], [3.831, 9.044, 5.723], [3.831, 5.426, 5.725], [3.831, 1.82, 5.739], [1.275, 1.812, 5.755], [2.555, 6.33, 5.738], [-0.001, 6.328, 5.736], [2.552, 2.713, 5.746], [2.554, 9.941, 5.742], [-0.004, 9.943, 5.742], [-0.001, 2.712, 5.746], [1.277, 8.107, 7.036], [2.556, 7.234, 7.061], [1.278, 4.508, 7.043], [2.548, 0.026, 7.065], [2.554, 3.624, 7.07], [0.0, 7.232, 7.057], [3.834, 4.512, 7.037], [3.834, 8.111, 7.047], [1.277, 0.894, 7.056], [3.833, 0.893, 7.066], [0.006, 0.023, 7.072], [0.003, 3.619, 7.08], [1.278, 5.602, 8.069], [1.274, 9.195, 8.058], [3.842, 2.033, 8.101], [3.83, 5.604, 8.066], [3.831, 9.207, 8.077], [1.279, 1.925, 8.264], [2.566, 2.701, 8.287], [2.553, 6.272, 8.284], [2.547, 9.866, 8.282], [-0.002, 2.699, 8.299], [-0.0, 6.272, 8.289], [0.002, 9.865, 8.291], [1.419, 0.688, 10.429], [2.952, 3.83, 11.296], [0.227, 7.696, 11.247], [3.869, 1.248, 11.556], [2.875, 9.38, 11.556], [2.706, 6.51, 11.833], [0.215, 5.034, 12.222], [1.154, 2.364, 12.819], [0.442, 10.176, 12.676], [3.79, 3.145, 13.978], [3.932, 8.13, 13.826], [0.37, 6.036, 14.853], [0.467, 0.729, 15.106], [1.394, 8.787, 14.931], [1.482, 3.617, 15.386], [3.802, 9.504, 16.318], [4.022, 4.087, 16.784], [3.09, 1.354, 16.19], [2.963, 6.666, 16.125], [0.757, 2.07, 17.74], [0.429, 7.48, 17.416], [1.268, 10.177, 17.568], [1.511, 4.849, 17.958], [2.752, 8.288, 19.03], [3.938, 3.009, 19.512], [3.845, 0.166, 18.888], [4.082, 5.827, 19.139]]}}, {"contact_face": "(10-11)", "contact_strains_percent": [6.9, -0.3], "area_angstrom2": 55.4, "formula": "Au32B96N96Sn9", "electron_barrier_eV": 2.06, "hole_barrier_eV": 3.72, "interface_energy_J_per_m2": 3.32, "rough_electron_barriers_at_the_semiconductors_upper_and_lower_faces_from_the_field_in_its_middle_eV": [1.92, 2.2], "k_mesh": [6, 4, 1], "largest_force_eV_per_angstrom": 0.179, "relaxation_settled": false, "thickest_mixed_layer_angstrom": 0.0, "contact_atoms": 41, "contact_atoms_over_3.6_angstrom_from_the_semiconductors": 32, "structure_from_the_learned_potential": {"lattice_angstrom": [[5.11, 0.0, 0.0], [0.0, 10.84, 0.0], [-1.568, 2.117, 37.073]], "species": ["Au", "Au", "Au", "Au", "Au", "Au", "Sn", "Sn", "Au", "Sn", "N", "N", "N", "N", "N", "N", "B", "B", "B", "B", "B", "B", "B", "B", "B", "N", "N", "N", "N", "N", "N", "B", "B", "B", "N", "N", "N", "N", "N", "N", "B", "B", "B", "B", "B", "B", "N", "B", "B", "N", "B", "B", "B", "B", "N", "N", "N", "N", "B", "N", "B", "N", "N", "N", "B", "B", "N", "N", "B", "B", "N", "N", "N", "N", "N", "N", "B", "B", "B", "B", "B", "B", "N", "N", "N", "N", "N", "N", "B", "B", "B", "B", "B", "B", "N", "N", "N", "N", "N", "N", "B", "B", "B", "B", "B", "B", "N", "N", "N", "N", "N", "N", "B", "B", "B", "B", "B", "B", "N", "N", "N", "N", "N", "N", "B", "B", "B", "B", "B", "B", "N", "N", "N", "N", "N", "N", "B", "B", "B", "B", "B", "B", "B", "B", "N", "N", "B", "B", "N", "N", "N", "N", "B", "B", "N", "B", "N", "N", "N", "B", "B", "B", "N", "B", "N", "B", "B", "B", "B", "B", "B", "B", "N", "N", "N", "N", "N", "N", "B", "B", "N", "B", "B", "N", "N", "B", "B", "N", "N", "N", "B", "B", "B", "B", "B", "B", "N", "N", "N", "N", "N", "N", "Au", "Sn", "Sn", "Au", "Au", "Au", "Au", "Au", "Au", "Au", "Au", "Au", "Au", "Sn", "Sn", "Au", "Au", "Au", "Au", "Au", "Au", "Au", "Au", "Au", "Au", "Sn", "Sn", "Au", "Au", "Au", "Au"], "cartesian_positions_angstrom": [[0.119, 3.05, -14.832], [2.651, 8.494, -14.857], [1.589, 5.346, -13.624], [4.028, -0.113, -13.81], [2.543, 2.439, -13.436], [0.155, 8.077, -13.28], [4.19, 4.612, -12.573], [1.514, 10.496, -12.49], [-0.042, 1.939, -12.196], [2.726, 7.384, -12.082], [-0.001, 9.855, -9.58], [2.542, 9.863, -9.577], [2.538, 2.634, -9.578], [2.553, 6.248, -9.59], [-0.012, 2.63, -9.573], [-0.003, 6.254, -9.58], [3.827, 9.206, -9.347], [3.812, 1.97, -9.354], [1.269, 9.195, -9.334], [3.839, 5.582, -9.353], [1.269, 1.968, -9.347], [1.265, 5.595, -9.34], [2.55, 3.596, -8.332], [-0.006, 3.607, -8.328], [-0.007, -0.012, -8.327], [3.826, 4.49, -8.33], [1.273, 4.487, -8.335], [1.268, 8.086, -8.323], [3.822, 8.092, -8.328], [1.268, 0.868, -8.328], [3.821, 0.863, -8.335], [-0.01, 7.215, -8.317], [2.541, -0.009, -8.322], [2.546, 7.219, -8.312], [5.104, 2.705, -7.021], [-0.008, 6.316, -7.016], [2.547, 2.702, -7.018], [2.55, 6.313, -7.02], [-0.011, 9.928, -7.016], [2.548, 9.928, -7.017], [1.271, 1.797, -6.991], [3.827, 1.802, -6.999], [3.828, 5.416, -6.989], [3.824, 9.03, -6.985], [1.269, 9.032, -6.988], [1.27, 5.416, -6.99], [3.829, 0.899, -5.75], [2.547, 3.606, -5.732], [-0.006, 3.613, -5.732], [1.279, 0.893, -5.745], [0.0, 0.004, -5.736], [2.556, 7.226, -5.734], [0.001, 7.223, -5.73], [2.554, -0.005, -5.729], [3.821, 4.508, -5.748], [3.834, 8.121, -5.744], [1.277, 8.124, -5.743], [1.274, 4.51, -5.745], [1.278, 1.803, -4.461], [2.551, 6.32, -4.472], [1.284, 9.037, -4.457], [0.005, 9.936, -4.474], [5.111, 2.708, -4.469], [0.0, 6.32, -4.468], [3.83, 1.808, -4.459], [3.837, 9.036, -4.457], [2.549, 2.71, -4.466], [2.56, 9.934, -4.464], [1.276, 5.415, -4.456], [3.833, 5.417, -4.458], [3.832, 4.517, -3.194], [3.832, 8.13, -3.194], [3.832, 0.903, -3.194], [1.278, 4.517, -3.194], [1.278, 8.13, -3.194], [1.278, 0.903, -3.194], [0.0, 7.227, -3.194], [0.0, 0.0, -3.194], [0.0, 3.613, -3.194], [2.555, 7.227, -3.194], [2.555, 0.0, -3.194], [2.555, 3.613, -3.194], [0.0, 6.323, -1.916], [0.0, 9.936, -1.916], [0.0, 2.71, -1.916], [2.555, 6.323, -1.916], [2.555, 9.936, -1.916], [2.555, 2.71, -1.916], [1.278, 9.033, -1.916], [1.278, 1.807, -1.916], [1.278, 5.42, -1.916], [3.832, 9.033, -1.916], [3.832, 1.807, -1.916], [3.832, 5.42, -1.916], [1.278, 8.13, -0.639], [1.278, 0.903, -0.639], [1.278, 4.517, -0.639], [3.832, 8.13, -0.639], [3.832, 0.903, -0.639], [3.832, 4.517, -0.639], [2.555, 0.0, -0.639], [2.555, 3.613, -0.639], [2.555, 7.227, -0.639], [5.11, 0.0, -0.639], [5.11, 3.613, -0.639], [5.11, 7.227, -0.639], [2.555, 9.936, 0.639], [2.555, 2.71, 0.639], [2.555, 6.323, 0.639], [0.0, 9.936, 0.639], [0.0, 2.71, 0.639], [0.0, 6.323, 0.639], [3.832, 1.807, 0.639], [3.832, 5.42, 0.639], [3.832, 9.033, 0.639], [1.278, 1.807, 0.639], [1.278, 5.42, 0.639], [1.278, 9.033, 0.639], [3.832, 0.903, 1.916], [3.832, 4.517, 1.916], [3.832, 8.13, 1.916], [1.278, 0.903, 1.916], [1.278, 4.517, 1.916], [1.278, 8.13, 1.916], [0.0, 3.613, 1.916], [0.0, 7.227, 1.916], [0.0, 0.0, 1.916], [2.555, 3.613, 1.916], [2.555, 7.227, 1.916], [2.555, 0.0, 1.916], [0.0, 2.71, 3.194], [0.0, 6.323, 3.194], [0.0, 9.936, 3.194], [2.555, 2.71, 3.194], [2.555, 6.323, 3.194], [2.555, 9.936, 3.194], [1.278, 5.42, 3.194], [1.278, 9.033, 3.194], [1.278, 1.807, 3.194], [3.832, 5.42, 3.194], [3.832, 9.033, 3.194], [3.832, 1.807, 3.194], [-0.001, 0.003, 4.457], [0.005, 7.226, 4.456], [1.279, 8.13, 4.467], [3.836, 4.512, 4.47], [2.562, -0.001, 4.458], [5.117, 3.612, 4.458], [3.836, 8.129, 4.472], [1.281, 0.903, 4.471], [3.833, 0.909, 4.468], [1.281, 4.518, 4.468], [2.556, 3.612, 4.459], [2.556, 7.227, 4.459], [0.007, 9.931, 5.744], [1.28, 9.03, 5.73], [0.002, 6.316, 5.746], [2.558, 2.703, 5.747], [2.557, 9.924, 5.745], [3.838, 5.413, 5.737], [1.282, 5.419, 5.731], [3.836, 1.808, 5.73], [0.004, 2.7, 5.743], [1.282, 1.802, 5.74], [2.56, 6.313, 5.746], [3.841, 9.032, 5.736], [2.553, 3.61, 6.99], [-0.005, -0.002, 6.99], [2.549, 7.226, 6.983], [5.112, 3.606, 6.984], [5.112, 7.227, 6.986], [2.552, -0.002, 6.989], [1.272, 0.895, 7.026], [1.276, 8.123, 7.013], [3.828, 0.899, 7.01], [3.834, 4.502, 7.02], [1.274, 4.511, 7.022], [3.829, 8.118, 7.025], [3.829, 9.028, 8.315], [1.276, 1.794, 8.332], [5.109, 2.674, 8.32], [1.278, 9.025, 8.316], [3.828, 1.798, 8.316], [5.104, 9.896, 8.324], [2.548, 2.678, 8.327], [3.828, 5.407, 8.319], [1.274, 5.412, 8.322], [2.556, 9.903, 8.329], [5.106, 6.286, 8.334], [2.551, 6.282, 8.324], [5.096, 3.773, 9.329], [2.539, 7.382, 9.337], [2.561, 3.779, 9.337], [0.006, 7.386, 9.348], [5.118, 0.163, 9.338], [2.557, 0.176, 9.341], [1.278, 0.828, 9.572], [1.274, 8.05, 9.564], [3.832, 4.442, 9.576], [3.843, 0.835, 9.565], [3.826, 8.05, 9.594], [1.269, 4.432, 9.604], [3.778, 8.958, 11.787], [1.17, 4.892, 12.292], [4.113, 0.781, 12.571], [3.824, 6.233, 12.614], [1.572, 10.456, 12.829], [1.189, 7.669, 12.803], [3.582, 3.428, 12.935], [1.023, 2.567, 14.045], [3.539, 8.426, 14.431], [0.034, -0.118, 15.149], [2.595, 5.296, 14.992], [3.476, 2.252, 15.551], [0.954, 7.689, 15.627], [0.09, 4.748, 16.15], [2.592, 10.244, 16.404], [0.972, 1.962, 16.894], [3.536, 7.209, 16.959], [0.072, 9.553, 17.789], [2.669, 4.239, 17.684], [3.64, 1.37, 18.292], [1.021, 6.699, 18.311], [2.627, 9.151, 19.102], [0.09, 3.885, 18.992], [1.061, 0.838, 19.529], [3.579, 6.285, 19.64], [2.573, 3.199, 20.402], [0.066, 8.584, 20.519], [3.601, 0.277, 20.967], [1.087, 5.8, 21.031], [2.648, 8.137, 21.943], [-0.013, 2.598, 21.691]]}, "structure_relaxed_in_r2scan": {"lattice_angstrom": [[5.11, 0.0, 0.0], [0.0, 10.84, 0.0], [-1.649, 2.154, 37.644]], "species": ["Au", "Au", "Au", "Au", "Au", "Au", "Sn", "Sn", "Au", "Sn", "N", "N", "N", "N", "N", "N", "B", "B", "B", "B", "B", "B", "B", "B", "B", "N", "N", "N", "N", "N", "N", "B", "B", "B", "N", "N", "N", "N", "N", "N", "B", "B", "B", "B", "B", "B", "N", "B", "B", "N", "B", "B", "B", "B", "N", "N", "N", "N", "B", "N", "B", "N", "N", "N", "B", "B", "N", "N", "B", "B", "N", "N", "N", "N", "N", "N", "B", "B", "B", "B", "B", "B", "N", "N", "N", "N", "N", "N", "B", "B", "B", "B", "B", "B", "N", "N", "N", "N", "N", "N", "B", "B", "B", "B", "B", "B", "N", "N", "N", "N", "N", "N", "B", "B", "B", "B", "B", "B", "N", "N", "N", "N", "N", "N", "B", "B", "B", "B", "B", "B", "N", "N", "N", "N", "N", "N", "B", "B", "B", "B", "B", "B", "B", "B", "N", "N", "B", "B", "N", "N", "N", "N", "B", "B", "N", "B", "N", "N", "N", "B", "B", "B", "N", "B", "N", "B", "B", "B", "B", "B", "B", "B", "N", "N", "N", "N", "N", "N", "B", "B", "N", "B", "B", "N", "N", "B", "B", "N", "N", "N", "B", "B", "B", "B", "B", "B", "N", "N", "N", "N", "N", "N", "Au", "Sn", "Sn", "Au", "Au", "Au", "Au", "Au", "Au", "Au", "Au", "Au", "Au", "Sn", "Sn", "Au", "Au", "Au", "Au", "Au", "Au", "Au", "Au", "Au", "Au", "Sn", "Sn", "Au", "Au", "Au", "Au"], "cartesian_positions_angstrom": [[-0.056, 3.349, -15.249], [2.533, 8.392, -15.606], [1.493, 5.373, -13.71], [4.07, -0.54, -14.299], [2.234, 2.586, -13.842], [0.603, 8.104, -13.568], [4.074, 4.434, -12.643], [1.601, 10.705, -12.91], [-0.394, 1.759, -12.938], [3.17, 7.47, -12.659], [-0.005, 9.88, -9.569], [2.548, 9.884, -9.567], [2.553, 2.662, -9.564], [2.551, 6.272, -9.56], [-0.005, 2.658, -9.562], [0.002, 6.28, -9.561], [3.827, 9.217, -9.366], [3.828, 1.991, -9.368], [1.272, 9.216, -9.359], [3.836, 5.598, -9.377], [1.275, 1.998, -9.369], [1.273, 5.61, -9.358], [2.554, 3.629, -8.352], [-0.002, 3.626, -8.353], [-0.005, 0.013, -8.355], [3.83, 4.504, -8.327], [1.276, 4.503, -8.331], [1.276, 8.113, -8.325], [3.832, 8.114, -8.329], [1.271, 0.893, -8.336], [3.828, 0.888, -8.334], [-0.002, 7.237, -8.346], [2.549, 0.016, -8.355], [2.555, 7.239, -8.347], [5.11, 2.715, -7.018], [0.001, 6.331, -7.015], [2.553, 2.717, -7.02], [2.557, 6.331, -7.02], [0.001, 9.945, -7.017], [2.555, 9.945, -7.019], [1.277, 1.817, -7.01], [3.831, 1.817, -7.012], [3.833, 5.433, -7.008], [3.833, 9.046, -7.011], [1.277, 9.046, -7.006], [1.279, 5.432, -7.009], [3.831, 0.906, -5.746], [2.554, 3.614, -5.752], [0.002, 3.612, -5.75], [1.279, 0.904, -5.748], [-0.001, 0.002, -5.748], [2.556, 7.225, -5.749], [0.002, 7.228, -5.748], [2.556, 0.0, -5.749], [3.833, 4.517, -5.746], [3.832, 8.13, -5.749], [1.28, 8.132, -5.745], [1.278, 4.518, -5.747], [1.278, 1.81, -4.47], [2.557, 6.325, -4.468], [1.278, 9.038, -4.468], [-0.0, 9.939, -4.468], [5.109, 2.712, -4.468], [0.0, 6.328, -4.467], [3.832, 1.81, -4.468], [3.834, 9.035, -4.47], [2.555, 2.714, -4.47], [2.557, 9.938, -4.468], [1.278, 5.423, -4.469], [3.835, 5.423, -4.467], [3.832, 4.517, -3.194], [3.832, 8.13, -3.194], [3.832, 0.903, -3.194], [1.278, 4.517, -3.194], [1.278, 8.13, -3.194], [1.278, 0.903, -3.194], [0.0, 7.227, -3.194], [0.0, 0.0, -3.194], [0.0, 3.613, -3.194], [2.555, 7.227, -3.194], [2.555, 0.0, -3.194], [2.555, 3.613, -3.194], [0.0, 6.323, -1.916], [0.0, 9.936, -1.916], [0.0, 2.71, -1.916], [2.555, 6.323, -1.916], [2.555, 9.936, -1.916], [2.555, 2.71, -1.916], [1.278, 9.033, -1.916], [1.278, 1.807, -1.916], [1.278, 5.42, -1.916], [3.832, 9.033, -1.916], [3.832, 1.807, -1.916], [3.832, 5.42, -1.916], [1.278, 8.13, -0.639], [1.278, 0.903, -0.639], [1.278, 4.517, -0.639], [3.832, 8.13, -0.639], [3.832, 0.903, -0.639], [3.832, 4.517, -0.639], [2.555, 0.0, -0.639], [2.555, 3.613, -0.639], [2.555, 7.227, -0.639], [5.11, 0.0, -0.639], [5.11, 3.613, -0.639], [5.11, 7.227, -0.639], [2.555, 9.936, 0.639], [2.555, 2.71, 0.639], [2.555, 6.323, 0.639], [0.0, 9.936, 0.639], [0.0, 2.71, 0.639], [0.0, 6.323, 0.639], [3.832, 1.807, 0.639], [3.832, 5.42, 0.639], [3.832, 9.033, 0.639], [1.278, 1.807, 0.639], [1.278, 5.42, 0.639], [1.278, 9.033, 0.639], [3.832, 0.903, 1.916], [3.832, 4.517, 1.916], [3.832, 8.13, 1.916], [1.278, 0.903, 1.916], [1.278, 4.517, 1.916], [1.278, 8.13, 1.916], [0.0, 3.613, 1.916], [0.0, 7.227, 1.916], [0.0, 0.0, 1.916], [2.555, 3.613, 1.916], [2.555, 7.227, 1.916], [2.555, 0.0, 1.916], [0.0, 2.71, 3.194], [0.0, 6.323, 3.194], [0.0, 9.936, 3.194], [2.555, 2.71, 3.194], [2.555, 6.323, 3.194], [2.555, 9.936, 3.194], [1.278, 5.42, 3.194], [1.278, 9.033, 3.194], [1.278, 1.807, 3.194], [3.832, 5.42, 3.194], [3.832, 9.033, 3.194], [3.832, 1.807, 3.194], [-0.002, 0.004, 4.465], [0.0, 7.226, 4.468], [1.278, 8.129, 4.468], [3.832, 4.518, 4.469], [2.555, 0.002, 4.467], [5.11, 3.617, 4.466], [3.834, 8.13, 4.469], [1.278, 0.902, 4.469], [3.83, 0.904, 4.469], [1.279, 4.518, 4.468], [2.555, 3.615, 4.466], [2.557, 7.226, 4.468], [0.001, 9.938, 5.747], [1.277, 9.031, 5.747], [-0.0, 6.326, 5.751], [2.553, 2.711, 5.744], [2.555, 9.934, 5.746], [3.834, 5.419, 5.749], [1.277, 5.42, 5.748], [3.831, 1.806, 5.746], [-0.003, 2.712, 5.745], [1.275, 1.806, 5.748], [2.556, 6.324, 5.751], [3.833, 9.032, 5.748], [2.553, 3.623, 7.002], [-0.002, 0.01, 7.008], [2.559, 7.237, 7.01], [5.109, 3.622, 7.004], [5.113, 7.235, 7.013], [2.549, 0.009, 7.007], [1.273, 0.906, 7.018], [1.281, 8.135, 7.02], [3.828, 0.906, 7.015], [3.831, 4.52, 7.019], [1.275, 4.52, 7.019], [3.836, 8.136, 7.024], [3.835, 9.052, 8.345], [1.277, 1.815, 8.349], [5.11, 2.693, 8.318], [1.282, 9.048, 8.353], [3.83, 1.819, 8.342], [5.114, 9.924, 8.331], [2.552, 2.697, 8.319], [3.837, 5.428, 8.355], [1.28, 5.427, 8.352], [2.559, 9.927, 8.334], [5.113, 6.306, 8.336], [2.559, 6.305, 8.332], [5.106, 3.785, 9.354], [2.553, 7.406, 9.368], [2.561, 3.789, 9.352], [0.006, 7.408, 9.369], [5.108, 0.19, 9.37], [2.556, 0.188, 9.381], [1.277, 0.856, 9.566], [1.279, 8.074, 9.562], [3.834, 4.453, 9.562], [3.832, 0.866, 9.557], [3.834, 8.085, 9.568], [1.278, 4.449, 9.57], [3.726, 9.144, 12.049], [1.346, 5.377, 12.492], [4.578, 0.907, 12.899], [3.906, 6.411, 12.693], [1.979, 10.857, 13.311], [1.07, 8.186, 13.009], [4.296, 3.655, 13.257], [1.724, 2.788, 13.734], [3.394, 8.406, 14.689], [0.275, -0.541, 15.519], [2.562, 5.191, 15.077], [3.481, 1.544, 15.472], [0.841, 7.413, 15.694], [0.039, 4.61, 16.249], [2.636, 9.968, 16.929], [0.918, 1.966, 16.721], [3.476, 7.043, 17.101], [0.015, 9.318, 18.194], [2.655, 4.001, 17.745], [3.605, 1.372, 18.324], [0.965, 6.424, 18.346], [2.465, 8.75, 19.528], [0.098, 3.65, 19.156], [1.03, 0.879, 19.455], [3.53, 5.983, 19.664], [2.563, 3.223, 20.721], [-0.173, 8.319, 20.852], [3.442, 0.221, 20.935], [0.947, 5.75, 21.115], [2.464, 8.236, 22.503], [-0.046, 2.488, 21.918]]}}], "notes_on_the_results": {"notes": ["the relaxation of cell 2 stopped before it had settled, so those values aren't a fully relaxed interface's", "the search could add or remove atoms at the chemical potentials given, as if from a reservoir, and the interface energy includes what that gained; had the two crystals been their only source, with pure elements left over, the same cells would give 3.27 J/m², or less if those elements reacted in turn"]}, "run_times": ["structure search with the learned potential PET-MAD, 2 runs (221 to 233 atoms): 1,494 to 1,558 s each on 16 vCPUs (AMD EPYC).", "r²SCAN relaxation in our DFT code, 2 runs (221 to 233 atoms): 885 to 1,150 s each on 16 vCPUs (AMD EPYC).", "r²SCAN single point in our DFT code (221 atoms): 1,512 s on 16 vCPUs (AMD EPYC).", "r²SCAN single point in our DFT code (233 atoms): 276 s on 16 vCPUs (AMD EPYC)."]}